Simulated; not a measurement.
{"formula": "YCoSiN", "space_group": "P4/nmm", "property": "orbital make-up of the electronic states", "method": {"name": "r²SCAN, with Löwdin's projections of the states", "program": "our DFT code", "known_error": "In our tests on 61 crystals, our DFT code and VASP agreed within 0.05 eV on a centre and 1 point on a share nine times in ten, but another choice of orbitals often changes a share by 10 to 60% of itself, and typically moves a centre by 0.1 eV, or by 0.3 for an early metal's d and 0.7 for a metal's p."}, "notes": ["Our DFT code projects the states on free atoms' orbitals, made orthogonal by Löwdin's method, and our own script averages over energy, so counts and shares are approximate.", "A shell's centre is the mean energy of the middle 80% of its filled states, over all its element's atoms, and its marks are the means around their 10% and 90% points. Its count includes its share of the bonds, so a formally empty shell has one too.", "What a shell has below the lowest energy that is counted, as in the 2s bands of N, O and F, is left out, so its count can be short.", "Energies are from the Fermi level, and states are counted down to −12 eV. A shell may have gaps between its marks, so its centre is a mean and needn't be a level. Weight in a distant band can pull a mark far out, and the centre too.", "Densities of states are of both spins, and are converged to about 5%, except beside narrow peaks and in dips. Those at the Fermi level are averaged over about 0.1 eV, so beside a steep edge they take in its tail.", "The rest of the states lies in shells that aren't named, such as most elements' outer s, or in no orbital, as between the atoms. Most metals' empty p shells aren't projected on, so their neighbours' counts and shares take in part of that weight.", "The d shell of Y is wide enough to take in part of the neighbours' states, so its weight in the filled states and at the Fermi level can be too high."], "values": {"filled_shells": {"Y 4d": {"electrons_per_atom": 1.7, "centre_eV": -3.69, "lower_mark_eV": -7.1, "upper_mark_eV": -0.8}, "Co 3d": {"electrons_per_atom": 8.0, "centre_eV": -1.93, "lower_mark_eV": -3.9, "upper_mark_eV": -0.6}, "Si 3p": {"electrons_per_atom": 2.5, "centre_eV": -4.12, "lower_mark_eV": -6.6, "upper_mark_eV": -1.5}, "N 2p": {"electrons_per_atom": 4.2, "centre_eV": -4.17, "lower_mark_eV": -6.3, "upper_mark_eV": -2.0}}, "states_at_the_fermi_level_per_eV_per_atom": 0.45, "mean_states_per_eV_per_atom_in_ranges_from_the_fermi_level": {"−1.5 to 0 eV": 0.61, "−0.3 to 0 eV": 0.62, "0 to 0.3 eV": 0.32, "0 to 1.5 eV": 0.32}, "shares_at_the_fermi_level_percent": {"Co 3d": 50, "Y 4d": 19, "Si 3p": 12, "N 2p": 8, "the rest": 11}, "states_at_the_fermi_level_per_eV_per_atom_of_its_element": {"Y 4d": 0.34, "Co 3d": 0.9, "Si 3p": 0.22, "N 2p": 0.14}}, "structure": {"origin_choice": 2, "cell": {"a": 3.668, "c": 8.014}, "sites": [["Y", "2c", 0.25, 0.25, 0.341], ["Co", "2a", 0.75, 0.25, 0], ["Si", "2c", 0.25, 0.25, 0.8474], ["N", "2c", 0.25, 0.25, 0.6276]], "relaxed_in": "r²SCAN", "starting_structure": "a calculated one from the Alexandria database"}, "ground_state": {"method": "r²SCAN", "program": "our DFT code", "energy_above_hull_meV_per_atom": 44, "magnetic_order": "none"}, "notes_on_the_results": {"notes": ["Within 1.5 eV of the Fermi level the density of states, per eV and atom and averaged over about 0.1 eV, is highest (0.87) at −1.30 eV. Within 1.5 eV of the Fermi level it is lowest (0.25) at +0.60 eV."]}, "run_times": {"this_property": ["Our DFT code, r²SCAN single point with density of states (8 atoms, 500 k-points, 2,592-point k-mesh for the density of states): 32 s on 4 vCPUs (AMD EPYC)."]}}